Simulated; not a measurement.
{"formula": "KAlMo2O8", "space_group": "P-3m1", "property": "quasiparticle band gap", "method": {"name": "G₀W₀ from r²SCAN, without phonons or spin–orbit coupling, but for the values that name the coupling", "program": "dft", "known_error": "In our tests on 47 oxides of early transition metals, G₀W₀ from r²SCAN was nearly always too wide: by 0.3 eV on average against ten band gaps, and by 1.2 against 37 edges of absorption. With Ti, V or Cr that is probably partly because our basis is incomplete."}, "notes": ["For the gap with spin–orbit coupling, each band edge is moved as the coupling moves it in r²SCAN.", "Excitons absorb light below this gap: by some tens of meV in a covalent semiconductor, by up to several tenths of an eV in an oxide, and by 1 to 4 eV where molecular ions or separate groups, such as NO₂⁻ or VO₄³⁻, hold them.", "The DFT code gives the quasiparticle levels, and our own scripts extrapolate them in plane waves and k-points and interpolate them onto a denser mesh of k-points.", "Coordinates of k are in the reciprocal axes of the conventional cell."], "values": {"band_gap_eV": 6.8, "gap_type": "direct, or nearly so", "valence_top_at": "Γ", "conduction_bottom_at": "Γ", "least_direct_gap_eV": 6.8, "numerical_error_eV": 0.06, "quasiparticle_weight_at_valence_top": 0.76, "quasiparticle_weight_at_conduction_bottom": 0.8, "gap_between_the_same_states_in_r²SCAN_eV": 4.36, "gap_between_the_same_states_with_bare_exchange_eV": 14.6, "band_gap_with_spin_orbit_eV": 6.8, "least_direct_gap_with_spin_orbit_eV": 6.8}, "structure": {"cell": {"a": 5.554, "c": 7.024}, "sites": [["K", "1a", 0, 0, 0], ["Al", "1b", 0, 0, 0.5], ["Mo", "2d", "1/3", "2/3", 0.2618], ["O", "2d", "1/3", "2/3", 0.0166], ["O", "6i", 0.158, 0.842, 0.341]], "relaxed_in": "r²SCAN", "starting_structure": "a calculated one from the Materials Project"}, "ground_state": {"method": "r²SCAN", "program": "dft", "energy_above_hull_meV_per_atom": 0, "band_gap_eV": 4.36, "magnetic_order": "none"}, "notes_on_the_results": {"notes": ["Other k-points, in another valley or along a flat band, lie so near an edge in energy that whether the gap is direct is too close to tell. Taken at face value, the valence band is about as high at A as at Γ, and the conduction band is about as high at a point near k = (0, 0.25, 0.25) as at Γ.", "On 64 k-points, with the screening and the empty bands cut off at 100 eV, G₀W₀'s gap is an unconverged 6.72 eV. Extrapolating the mesh, from 32 and 64 points, changes that by 0.00 eV. Extrapolating the basis, by runs with harder PAW files and cutoffs of up to 260 eV on a coarser mesh, and by a remainder that is fitted to higher cutoffs in small cells, changes it by +0.08 eV. The numerical error is about ±0.06 eV, mostly from the basis.", "Spin–orbit coupling changes r²SCAN's gap by under 0.02 eV."]}, "run_times": {"this_property": ["G₀W₀@r²SCAN quasiparticle energies with their ground state, 4 runs (12 atoms): from 11 s (2×2×2 k-mesh, 470 bands, 100 eV screening cutoff) to 33 s (2×2×2 k-mesh, 951 bands, 165 eV screening cutoff) on 4 vCPUs, summing to 85 s.", "G₀W₀@r²SCAN quasiparticle energies with their ground state, 2 runs (12 atoms): 20 s (4×4×4 k-mesh, 470 bands, 100 eV screening cutoff) and 42 s (2×2×2 k-mesh, 1,834 bands, 260 eV screening cutoff) on 16 vCPUs (AMD EPYC).", "r²SCAN single point with band energies (12 atoms, 4×4×4 k-mesh, bands at 5 k-points): 3 s on 4 vCPUs (AMD EPYC).", "r²SCAN+SOC single point with band energies (12 atoms, 4×4×4 k-mesh, with a search for the band edges over many further k-points): 7 s on 16 vCPUs (AMD EPYC).", "Together these used 24 vCPU-minutes."]}}